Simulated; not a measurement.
{"formula": "C18H24Cl2N4O2", "space_group": "P-1", "property": "refractive index and optical absorption", "method": {"name": "r²SCAN+rVV10 by independent particles, moved to HSE06's gap, without excitons, local fields, phonons or spin–orbit coupling", "program": "dft", "known_error": "In our tests on three crystals of molecules or rare-gas atoms the refractive index was 6 to 9% too high, partly because their relaxed cells are denser than the measured ones."}, "notes": ["Local fields, which are strong in a molecule or a molecular ion, would lower the index most along its bonds, and can halve the birefringence, though they hardly changed a carbonate's.", "The onsets rest on HSE06's gap, which is too narrow in such crystals, and leave out excitons, which lower a real edge and so take back much of that error, or reverse it. In our two tests, that gap lay 0.3 and 0.4 eV above the measured edge of absorption.", "Coordinates of k are in the reciprocal axes of the conventional cell.", "The remaining notes are on the crystal's structure and ground state.", "In a crystal of molecules, the gap in r²SCAN+rVV10 was typically 35 to 45% narrower than by G₀W₀ in our tests."], "values": {"refractive_index_at_long_wavelengths": 1.77, "electronic_permittivity": 3.12, "refractive_index_at_589_nm": 1.81, "refractive_index_at_589_nm_by_polarisation": {"at 14° from a": 1.58, "at 33° from b": 1.85, "at 28° from c": 1.98}, "birefringence_at_long_wavelengths": 0.356, "birefringence_at_589_nm": 0.405, "abbe_number": 25, "onset_of_direct_absorption_at_1_per_μm_eV": 4.73, "onset_above_band_gap_eV": 0.12, "onset_of_direct_absorption_at_10_per_μm_eV": 4.86, "direct_absorption_at_589_nm_per_μm": 0, "efficiency_of_an_ideal_solar_cell_0.5_μm_thick_by_direct_absorption_percent": 0.0}, "structure": {"cell": {"a": 6.79, "b": 8.574, "c": 8.668, "alpha": 70.84, "beta": 80.13, "gamma": 70.46}, "sites": [["C", "2i", 0.0203, 0.4542, 0.0898], ["C", "2i", 0.1403, 0.263, 0.1167], ["C", "2i", 0.152, 0.1097, 0.7215], ["C", "2i", 0.1755, 0.1064, 0.5599], ["C", "2i", 0.1751, 0.1669, 0.2909], ["C", "2i", 0.2383, 0.9544, 0.837], ["C", "2i", 0.2814, 0.9543, 0.5163], ["C", "2i", 0.3426, 0.8015, 0.7934], ["C", "2i", 0.3666, 0.7985, 0.6323], ["H", "2i", 0.0099, 0.3567, 0.4125], ["H", "2i", 0.0548, 0.2009, 0.0711], ["H", "2i", 0.0701, 0.2278, 0.7539], ["H", "2i", 0.1106, 0.516, 0.1313], ["H", "2i", 0.1296, 0.532, 0.8373], ["H", "2i", 0.2264, 0.9481, 0.9651], ["H", "2i", 0.271, 0.5443, 0.4423], ["H", "2i", 0.2929, 0.2477, 0.0466], ["H", "2i", 0.3198, 0.4339, 0.6213], ["H", "2i", 0.3364, 0.9102, 0.2817], ["H", "2i", 0.4056, 0.6831, 0.8888], ["H", "2i", 0.4483, 0.6807, 0.5993], ["O", "2i", 0.2076, 0.4854, 0.5458], ["N", "2i", 0.1123, 0.2342, 0.4162], ["N", "2i", 0.2781, 0.9984, 0.3482], ["Cl", "2i", 0.4253, 0.6732, 0.2214]], "relaxed_in": "r²SCAN+rVV10", "starting_structure": "a measured one from the Crystallography Open Database"}, "ground_state": {"method": "r²SCAN+rVV10", "program": "dft", "energy_above_hull_meV_per_atom": 121, "magnetic_order": "none"}, "notes_on_the_results": {"notes": ["Every transition is moved up by 0.75 eV, which makes the least direct gap 4.61 eV, as in HSE06. That is also its band gap.", "The transition across r²SCAN+rVV10's least direct gap, at the zone-boundary point k = (0.5, 0, 0.5), is forbidden or nearly so: its Kane energy 2|p|²/m is under 0.01 eV. The first transition at that point whose mean Kane energy is 1 eV or more lies 0.29 eV higher.", "Some polarisation reaches 1 per μm at 4.68 eV, and at 4.90 eV all of them do, a spread of 0.22 eV. The first polarisation lies nearly perpendicular to the ab plane and the last at 15° from a, 78° apart.", "Up to 12 eV, the mean ε₂, smoothed by 0.1 eV, has peaks of 4.8 at 5.0 eV, 4.6 at 5.4 eV, 3.9 at 6.2 eV and 2.1 at 9.2 eV."]}, "run_times": {"this_property": ["HSE06 single point with band energies (50 atoms, 12 k-points, bands at 7 k-points): 18 s on 16 vCPUs (AMD EPYC).", "r²SCAN+rVV10 single point with independent-particle optics (50 atoms, 48 k-points, 185 bands, k·p interpolation between the k-points): 33 s on 16 vCPUs (AMD EPYC).", "r²SCAN+rVV10 single point with independent-particle optics (50 atoms, 48 k-points, 1 k-point for the optics, 73 empty bands): 24 s on 16 vCPUs (AMD EPYC).", "Together these used 20 vCPU-minutes."]}}